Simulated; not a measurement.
{"formula": "Pu2TcN3", "space_group": "Immm", "property": "band gap", "method": {"name": "HSE06, without phonons or spin–orbit coupling", "program": "dft", "known_error": "In our tests HSE06 left no gap in two magnets that are measured to have one of about 1 eV or more."}, "notes": ["The calculation keeps the crystal's symmetry, so it could miss a gap that needs orbitals or charges to order, or atoms to pair.", "The remaining notes are on the crystal's structure and ground state.", "A partly filled 5f shell has several states in r²SCAN, and a calculation can end in one that is up to 0.1 eV per atom above the lowest, with another gap and another ranking of the magnetic orders. In our tests, r²SCAN's volumes for metals with moments on plutonium ran from 6% too small to 10% too large.", "The ground state's moments on plutonium are the spins alone, without the orbital moments that spin–orbit coupling brings. The real moments on plutonium, and their order, may be quite different, and in many such metals they vanish.", "DFT can miss strong correlation in the 5f bands of plutonium, so the real states at the Fermi level may be quite different.", "r²SCAN can give a metal moments that are too large, or that the real one lacks, and can choose the wrong order."], "caution": "The crystal's structure or ground state is in some doubt; see the notes after the results.", "structure": {"cell": {"a": 3.375, "b": 3.803, "c": 12.686}, "sites": [["Pu", "4i", 0, 0, 0.3498], ["Tc", "2a", 0, 0, 0], ["N", "2d", 0.5, 0, 0.5], ["N", "4i", 0, 0, 0.1691]], "relaxed_in": "r²SCAN", "starting_structure": "a guess, made by putting other elements into another crystal's structure, and relaxing or resizing it with learned potentials"}, "values": {"band_gap_eV": 0.0}, "ground_state": {"method": "r²SCAN", "program": "dft", "energy_above_hull_meV_per_atom": 0, "band_gap_eV": 0.0, "band_gap_with_spin_orbit_eV": 0.0, "magnetic_order": "antiferromagnetic"}, "notes_on_the_results": {"notes": ["The remaining notes are on the crystal's structure and ground state.", "In its magnetic order, a distortion strains the crystal by up to 0.5%, which is averaged out in the structure that is given."]}, "run_times": {"this_property": ["HSE06 single point with band energies, 2 runs (12 atoms, 108 k-points, bands at 13 k-points, spin-polarised): 16 to 46 min each on 16 vCPUs (Intel Xeon).", "PBEsol+U single point, 3 runs (12 atoms, 20 k-points, spin-polarised): 19 to 33 s each on 4 vCPUs (Intel Xeon), summing to 79 s.", "PBEsol+U search for the lowest filling of the orbitals (12 atoms, 20 k-points, spin-polarised, light settings): 7.1 min on 4 vCPUs (Intel Xeon).", "Together these used 17 vCPU-hours."]}}